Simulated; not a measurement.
{"formula": "PuPdPH", "space_group": "P-6m2", "property": "plasma frequency and Fermi velocity", "method": {"name": "r²SCAN", "program": "The DFT code and BoltzTraP2 26.3.1", "known_error": "In our tests on 28 metals, its plasma frequencies missed the measured ones by 13% in the median and were mostly too high, most of all in the magnets Fe and FeSn, at 1.7 and 2.6 times the measured."}, "notes": ["BoltzTraP2 interpolated the bands from 385 irreducible k-points. The sums over the Fermi surface are at 300 K, without spin–orbit coupling, averaged over magnetic domains. The plasma frequency is Drude's, unscreened. All electrons are taken to have one mean free path λ, which isn't calculated. Correlations that make electrons heavier are left out.", "In reality an actinide's 5f bands are much changed by spin–orbit coupling and by correlation, which are left out, so these figures are only a rough guide wherever those bands reach the Fermi level.", "These are the figures of the magnetic order that is given, and can change much with that order.", "The remaining notes are on the crystal's structure and ground state.", "A partly filled 5f shell has several states in r²SCAN, and a calculation can end in one that is up to 0.1 eV per atom above the lowest, with another gap and another ranking of the magnetic orders. In our tests, r²SCAN's volumes for metals with moments on plutonium ran from 6% too small to 10% too large.", "The ground state's moments on plutonium are the spins alone, without the orbital moments that spin–orbit coupling brings. The real moments on plutonium, and their order, may be quite different, and in many such metals they vanish.", "DFT can miss strong correlation in the 5f bands of plutonium, so the real states at the Fermi level may be quite different.", "r²SCAN can give a metal moments that are too large, or that the real one lacks, and can choose the wrong order."], "caution": "The crystal's structure or ground state is in some doubt; see the notes after the results.", "values": {"plasma_frequency_eV": 1.89, "rms_fermi_velocity_1e5_m_per_s": 1.79, "resistivity_times_mean_free_path_1e-16_ohm_m2": 31.4, "lowest_plasma_frequency_eV": 1.13, "highest_plasma_frequency_eV": 2.86, "resistivity_times_mean_free_path_along_best_axis_1e-16_ohm_m2": 15.3, "resistivity_times_mean_free_path_along_worst_axis_1e-16_ohm_m2": 66.6, "spin_polarisation_of_current_percent": 64}, "structure": {"cell": {"a": 4.208, "c": 3.923}, "sites": [["Pu", "1a", 0, 0, 0], ["Pd", "1d", "1/3", "2/3", 0.5], ["P", "1f", "2/3", "1/3", 0.5], ["H", "1c", "1/3", "2/3", 0]], "relaxed_in": "r²SCAN", "starting_structure": "a calculated one from the Alexandria database"}, "ground_state": {"method": "r²SCAN", "program": "dft", "energy_above_hull_meV_per_atom": 0, "magnetic_order": "ferrimagnetic"}, "notes_on_the_results": {"notes": ["The plasma frequency is 1.13 eV in the ab plane and 2.86 along c, with a root mean square of 1.89.", "The resistivity times λ is 66.6 × 10⁻¹⁶ Ω m² in the ab plane and 15.3 along c, with a harmonic mean of 31.4.", "The mean plasma frequency is 1.72 eV for the majority spin and 0.80 eV for the minority spin, which add in squares. In these sums the two spins have 0.26 and 0.39 states per eV and atom, with root-mean-square velocities of 2.55 and 0.98 × 10⁵ m/s. With one relaxation time, the current's spin polarisation is 64%, in favour of the majority spin.", "The remaining notes are on the crystal's structure and ground state.", "In its magnetic order, a distortion shifts atoms by up to 0.05 Å, which is averaged out in the structure that is given."]}, "run_times": {"this_property": ["r²SCAN single point with band energies, 8 runs (16 atoms, 360 k-points, spin-polarised): from 3.5 min (bands at 69 k-points) to 13 min (bands at 385 k-points) on 16 vCPUs (Intel Xeon), summing to 60 min.", "BoltzTraP2, band interpolation and Boltzmann transport, 3 runs (16 atoms): from 4 s (24 bands, 69 irreducible k-points) to 6 s (25 bands, 385 irreducible k-points) on 4 vCPUs (AMD EPYC), summing to 14 s.", "Together these used 16 vCPU-hours."]}}